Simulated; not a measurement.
{"formula": "SnO", "space_group": "P4/nmm", "property": "relaxed structure and ground state", "method": {"name": "PBE0", "program": "dft", "in_general": "The crystal is relaxed with density functional theory in a plane-wave PAW code, using PBE0, a hybrid functional with a quarter of exact exchange, with spin. DFT starts from a learned potential's guess (PET-MAD or PET-OMat) where that lies near the starting structure, and from the starting structure too where the guess goes far. A few collinear magnetic orders are tried wherever a moment survives, and the relaxation keeps the starting symmetry unless such an order lowers it. All this is at 0 K, for perfectly ordered crystals, without zero-point energy, spin–orbit coupling, a Hubbard U or long-range dispersion forces. Here r²SCAN relaxes each crystal first and searches its magnetic orders. PBE0 then relaxes it again on a coarser k-mesh, and its energy is corrected to the usual mesh by the change that r²SCAN shows between the two. In HSE06, where we tested it, that leaves an error of about 2 meV per atom in an insulator, and up to 20 in a metal. Where both functionals give a crystal no moments and a gap of over 0.15 eV, and r²SCAN shows that the coarser mesh displaces its structure, that is corrected in the same way."}, "values": {"volume_Å3_per_atom": 18.14, "density_g_per_cm3": 6.16, "formation_energy_eV_per_atom": -1.224, "band_gap_eV": 1.4, "least_direct_gap_eV": 3.34, "magnetic_order": "none"}, "structure": {"origin_choice": 2, "cell": {"a": 3.799, "c": 5.029}, "sites": [["Sn", "2c", 0.25, 0.25, 0.2278], ["O", "2a", 0.75, 0.25, 0]], "relaxed_in": "PBE0", "starting_structure": "a measured one from the Crystallography Open Database", "before_relaxation": {"space_group": "P4/nmm", "origin_choice": 2, "cell": {"a": 3.799, "c": 4.841}, "sites": [["Sn", "2c", 0.25, 0.25, 0.2369], ["O", "2a", 0.75, 0.25, 0]]}}, "measured": ["Measured at an unlisted temperature: a = 3.799 Å and c = 4.841 Å (Izumi, Journal of Solid State Chemistry, 1981; COD 1100021). The relaxed volume is 3.9% larger. In the measured cell, the relaxed fractional coordinates put every atom within 0.05 Å of its measured place."], "notes_on_the_results": {"notes": ["Relaxed SnO: space group P4/nmm, 4 atoms in the primitive cell, 18.14 Å³ per atom, 6.16 g/cm³", "Neighbours: Sn has 4 O at 2.22 Å [SnO₄, all to one side, with angles of 75 and 118°]. O has 4 Sn at 2.22 Å. The shortest Sn–Sn distance is 3.53 Å.", "The strongest bonds, judged by their lengths, form layers, and the shortest contact between those is Sn–Sn at 3.84 Å.", "Formation energy: −1.224 eV per atom, from grey Sn (space group Fd-3m) and O₂ molecules.", "Magnetism: no moments.", "r²SCAN had relaxed the crystal to 17.90 Å³ per atom.", "Band gap (PBE0): 1.40 eV, indirect, from Γ to M. The least direct gap is 3.34 eV, at Γ. On this structure r²SCAN's gap is 0.50 eV, and its least direct gap is 2.34 eV."]}, "run_times": {"this_calculation": ["r²SCAN single point, 5 runs (4 atoms): from 3 s (108 k-points) to 5 s (150 k-points, spin-polarised, light settings) on 4 vCPUs (AMD EPYC), summing to 20 s.", "r²SCAN relaxation, 2 runs (4 atoms): 5 s (490 k-points, 2 steps) and 8 s (256 k-points, 7 steps) on 4 vCPUs (AMD EPYC).", "PBE0 relaxation (4 atoms, 108 k-points, 6 steps): 10 s on 16 vCPUs (AMD EPYC).", "r²SCAN single point with band energies, 3 runs (4 atoms, 294 k-points): from 3 s (bands at 12 k-points) to 4 s (bands at 160 k-points) on 4 vCPUs (AMD EPYC), summing to 10 s.", "PBE0 single point (4 atoms, 216 k-points): 8 s on 16 vCPUs (Intel Xeon).", "PBE0 single point with band energies (4 atoms, 216 k-points, bands at 1 k-point): 15 s on 16 vCPUs (AMD EPYC).", "Together these used 12 vCPU-minutes."]}}